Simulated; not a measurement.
{"material": "5 layers of WS₂, stacked as AbA CaC BcB AbA BaB", "series": ["5 layers of WS₂: the stacking changes"], "method": "Plane-wave PAW DFT in VASP, with static nuclei and a dipole correction, for a free-standing stack. It's relaxed in r²SCAN+rVV10 at 380 eV and 12×12 k-points, and again in each of rev-vdW-DF2, optB86b-vdW and LDA, on that method's own lattice. The lattice is the lone layer's. HSE06-D3(BJ) gives single points on the r²SCAN+rVV10 structures, at 350 eV and 6×6 k-points. Levels are generalised Kohn–Sham ones, on the mesh and the lines of symmetry, or for HSE06 on its mesh and at the main method's edges and valleys. Spin–orbit coupling is left out unless it's named, and starts with spin were tried in r²SCAN+rVV10. Each layer's type of structure is assumed, and it may never have been made in that form. The stacking is chosen, and keeps its threefold symmetry. It needn't be the lowest. The FFT grids are set by hand, so that compared runs share them, and VASP warns wherever one is under its accurate size.", "definitions": "A stacking's letters are its planes' sites from the bottom, with capitals for the anions and a space between layers. Two layers are parallel if the sites run the same way from the first plane of each to its second. The binding energy is against the layers alone on the same lattice, per area of one interface, and a spacing is between the facing planes of atoms. The potential's step is the electrostatic potential in the vacuum above less that below, and so is positive where the dipole points up. An electron's vacuum level is that much higher below than above. The polarisation is the dipole per area, which is ε₀ times the step. The moved electrons are those that cross the middle of a gap as the layers are put together.", "known_errors": ["Against measurements, r²SCAN+rVV10's mean absolute error, as a share of their mean, is 16% for the steps of BN's and four dichalcogenides' parallel stacks of 2 to 6 layers (chiefly Wang et al., arXiv:2108.07659, and Cao et al., arXiv:2407.20303; 14 values, mostly too low; 18% in changes between like cases, with 13 of 16 the right way; mark met); 0.3% for hexagonal layers' lattice constants, against their bulk crystals' (11 values, mostly too high; 2.2% in changes between like cases, with 53 of 53 the right way; mark met); 1.6% for the distances between layers' middles, against their bulk crystals' (13 values, mostly too high; 3.4% in changes between like cases, with 67 of 67 the right way; mark met). The marks are our own, and were set beforehand.", "r²SCAN+rVV10's steps are 10% off measured ones in bilayers and 20% in thicker stacks, for BN and dichalcogenides. It puts MoS₂'s above those of WS₂, MoSe₂ and WSe₂, where the one study of all four puts it lowest.", "The LDA has no long-range dispersion. Its binding energies in an early sample of bilayers differ from r²SCAN+rVV10's by 34% (144 cases, mostly below, and 50% at worst).", "Band edges and gaps weren't checked against measurements. These methods' gaps, HSE06's included, are usually under a free layer's quasiparticle gap."], "layers": [{"layer": "WS₂", "structure": "trigonal prismatic (H)", "r²SCAN+rVV10": {"own_lattice_constant_A": 3.173, "strain_percent": 0.0, "size_of_its_own_step_V": 0.0}}], "each_layer_against_the_one_below": ["parallel", "parallel", "parallel", "antiparallel"], "lattice_constant_A": {"r²SCAN+rVV10": 3.173, "rev-vdW-DF2": 3.17, "optB86b-vdW": 3.168, "LDA": 3.131}, "binding_energy_meV_per_A2": {"r²SCAN+rVV10": 22.42, "LDA": 12.24}, "spacings_from_the_bottom_A": {"r²SCAN+rVV10": [3.128, 3.118, 3.118, 3.136], "rev-vdW-DF2": [3.051, 3.05, 3.05, 3.056], "optB86b-vdW": [3.067, 3.065, 3.066, 3.075], "LDA": [2.937, 2.94, 2.942, 2.949]}, "potential's_step_mV": {"r²SCAN+rVV10": 164.9, "rev-vdW-DF2": 183.4, "optB86b-vdW": 172.9, "LDA": 237.4, "HSE06-D3(BJ)": 147.9}, "methods_agree_on_its_sign": "yes", "polarisation_pC_per_m": {"r²SCAN+rVV10": 1.46, "rev-vdW-DF2": 1.624, "optB86b-vdW": 1.531, "LDA": 2.102, "HSE06-D3(BJ)": 1.31}, "rise_of_the_mean_potential_at_the_atoms_from_each_layer_to_the_next_mV": {"r²SCAN+rVV10": [61.0, 55.6, 54.5, -7.2], "rev-vdW-DF2": [68.8, 61.2, 60.5, -8.3], "rev-vdW-DF2 with spin–orbit coupling": [68.6, 60.9, 59.9, -8.4], "optB86b-vdW": [64.4, 57.8, 57.0, -7.4], "LDA": [91.1, 78.8, 77.9, -12.2], "HSE06": [54.8, 49.9, 49.0, -6.4]}, "electrons_moved_up_across_each_gap_1e12_per_cm2": {"r²SCAN+rVV10": [-1.72, -1.7, -1.68, 0.1]}, "gap_eV": {"r²SCAN+rVV10": 1.21, "rev-vdW-DF2": 1.028, "rev-vdW-DF2 with spin–orbit coupling": 0.926, "optB86b-vdW": 1.063, "LDA": 0.883, "HSE06": 1.653}, "valence_and_conduction_edges_against_the_vacuum_above_eV": {"r²SCAN+rVV10": [-5.244, -4.034], "rev-vdW-DF2": [-5.271, -4.243], "rev-vdW-DF2 with spin–orbit coupling": [-5.266, -4.34], "optB86b-vdW": [-5.246, -4.183], "LDA": [-5.159, -4.276], "HSE06": [-5.456, -3.803]}, "their_places": {"r²SCAN+rVV10": ["Γ, with 15%, 42%, 31%, 10% and 1% on the layers from the bottom", "0.53 of the way from Γ to K, with 1%, 7%, 23%, 44% and 24% on the layers from the bottom"], "rev-vdW-DF2 with spin–orbit coupling": ["Γ, with 17%, 45%, 29%, 8% and 1% on the layers from the bottom", "0.53 of the way from Γ to K, with 2%, 10%, 30%, 47% and 10% on the layers from the bottom"], "HSE06": ["Γ, with 14%, 41%, 32%, 12% and 2% on the layers from the bottom", "K, with 0%, 0%, 0%, 100% and 0% on the layers from the bottom"]}, "r²SCAN+rVV10_structure": {"cell_A": [[2.7482, -1.5867, 0.0], [2.7482, 1.5867, 0.0], [0.0, 0.0, 43.0]], "fractional_positions": {"S": "0.0000 0.0000 0.1728; 0.0000 0.0000 0.2455; 0.6667 0.6667 0.3183; 0.6667 0.6667 0.3911; 0.3333 0.3333 0.4636; 0.3333 0.3333 0.5363; 0.0000 0.0000 0.6089; 0.0000 0.0000 0.6816; 0.3333 0.3333 0.7546; 0.3333 0.3333 0.8274", "W": "0.3333 0.3333 0.2092; 0.0000 0.0000 0.3547; 0.6667 0.6667 0.5000; 0.3333 0.3333 0.6452; 0.0000 0.0000 0.7910"}}, "run_times": ["r²SCAN+rVV10 relaxation in VASP, 3 runs (3 atoms): 62 to 98 s each on 8 vCPUs (AMD EPYC).", "r²SCAN+rVV10 relaxation in VASP (15 atoms): 442 s on 16 vCPUs (AMD EPYC).", "r²SCAN+rVV10 single point and bands in VASP (15 atoms): 306 s on 32 vCPUs (AMD EPYC).", "rev-vdW-DF2 relaxation in VASP, 3 runs (3 to 15 atoms): 80 to 301 s each on 8 vCPUs (AMD EPYC, Intel Xeon).", "rev-vdW-DF2 single point and bands in VASP (15 atoms): 266 s on 16 vCPUs (AMD EPYC).", "rev-vdW-DF2 single point and bands with spin–orbit coupling in VASP (15 atoms): 1,067 s on 32 vCPUs (AMD EPYC).", "optB86b-vdW relaxation in VASP, 3 runs (3 to 15 atoms): 68 to 472 s each on 8 vCPUs (AMD EPYC, Intel Xeon).", "optB86b-vdW single point and bands in VASP (15 atoms): 233 s on 16 vCPUs (Intel Xeon).", "LDA relaxation in VASP, 3 runs (3 to 15 atoms): 35 to 575 s each on 8 vCPUs (AMD EPYC, Intel Xeon).", "LDA single point and bands in VASP (15 atoms): 305 s on 16 vCPUs (AMD EPYC).", "r²SCAN+rVV10 single points with spin in VASP (15 atoms): 856 s on 16 vCPUs (AMD EPYC).", "r²SCAN+rVV10 single points of the layers, together and alone, in VASP (15 atoms): 482 s on 16 vCPUs (AMD EPYC).", "HSE06-D3(BJ) single point in VASP (15 atoms): 1,721 s on 32 vCPUs (AMD EPYC)."]}